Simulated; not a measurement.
{"material": "amorphous Si₆₆B₂₅Zr₉ oxynitride with 17% N", "family": "silicate glasses and oxynitrides", "design": {"base": "Si", "second": "Zr", "second_percent": 9, "third": "B", "third_percent": 25, "fourth": null, "fourth_percent": 0, "nitrogen": 17}, "nominal_atomic_percent": {"B": 9.16, "N": 10.77, "O": 52.58, "Si": 24.19, "Zr": 3.3}, "method": "One cell of this glass, which learned potentials quenched from the melt and DFT then relaxed. One cell's values scatter about the glass's. Springs kept the hot anions from pairing. So fast a quench leaves more disorder than a real glass has, and the composition may really crystallise or unmix. VASP then calculated the cells in r²SCAN+rVV10 at one k-point, without spin. A cell counts as relaxed if no force is over 0.15 eV/Å. A learned potential proposes how the ions follow a strain or a field, and directions in which it slides are pinned. That can leave one cell's modulus a fifth too high. The moduli are Voigt's averages, an upper bound. Neighbours are counted within 1.32 times the cation's usual distance to its three nearest anions, and their means are over the cations. The mean bond length averages each kind of bond's median. The formation energy is from the elements' crystals and molecules, whose runs had their own cutoff and k-meshes, with no correction. The electrons' responses are plain r²SCAN's. The spectrum is of independent electrons on a finer mesh, with the empty bands raised by HSE06's shift. Tauc's line is fitted where α is 30,000 to 200,000 per cm, and no gap is given where it ends well below the cells' lowest transitions. The index is at 633 nm, from ε∞ in a finite field, with that spectrum's dispersion.", "check_against_measurements": {"summary": "Against measurements on dense films and bulk glasses of oxides and oxynitrides, this method's mean error, and its root-mean-square error in a change, were: density 1% low and 5% (45 cases); Young's modulus 18% low and 21% (29 cases); index 1% high and 3% (34 cases); dielectric constant κ 3% low and 37% (76 cases); Tauc gap 13% low and 23% (31 cases, and 1 with no value). Over amorphous materials of all sorts, they were 1% high and 2% for 50 bond lengths, and 1% high and 13% for 53 coordination numbers. No formation energy or thermal conductivity was compared.", "properties": {"density": {"bar": "met", "least_change_taken_as_resolved": "12%"}, "Young's modulus": {"bar": "missed, with an error in a change of 21% (23% among films), against a bar of 11% and 64% for predicting no change", "least_change_taken_as_resolved": "26%"}, "refractive index": {"bar": "missed, with an error in a change of 4.1% among films, against a bar of 3.5% and 19% for predicting no change", "least_change_taken_as_resolved": "7%"}, "dielectric constant κ": {"bar": "missed, with an error in a change of 37% (45% among films), against a bar of 15% and 90% for predicting no change", "least_change_taken_as_resolved": "57%"}, "Tauc gap": {"bar": "missed, with an error in a change of 23%, against a bar of 9% and 39% for predicting no change", "least_change_taken_as_resolved": "26%"}, "mean bond length": {"bar": "missed, with an error in a change of 2.7% among films, against a bar of 2% and 22% for predicting no change", "least_change_taken_as_resolved": "4%"}, "mean coordination number": {"bar": "missed, with an error in a change of 13% (15% among films), against a bar of 10% and 69% for predicting no change", "least_change_taken_as_resolved": "17%"}}}, "caution": "Some of these results are doubtful; see the notes after them.", "atoms_in_the_cell": {"B": 10, "N": 10, "O": 52, "Si": 23, "Zr": 3}, "density_g_per_cm3": 2.453, "youngs_modulus_gpa": 64.097, "mean_coordination": 3.806, "mean_bond_length_angstrom": 1.634, "formation_energy_ev_per_atom": -2.546, "static_dielectric_constant": 4.993, "refractive_index": 1.595, "tauc_gap_ev": 5.208, "bulk_modulus_gpa": 35.925, "shear_modulus_gpa": 26.648, "electronic_dielectric_constant": 2.498, "hse06_gap_between_levels_at_gamma_ev": 4.539, "failures": [], "structure_from_the_learned_potential": {"cubic_cell_side_angstrom": 11.142, "positions_angstrom": {"B": [[6.674, 0.672, 3.257], [4.664, 0.786, 1.851], [10.259, 10.853, 1.899], [2.013, 3.784, 0.971], [3.628, 5.533, 0.359], [4.589, 8.117, 9.503], [6.208, 1.069, 7.545], [11.019, 0.941, 6.024], [8.157, 9.596, 0.579], [0.873, 3.841, 3.015]], "N": [[4.13, 8.416, 4.587], [7.264, 9.626, 10.67], [2.766, 4.438, 11.091], [7.941, 0.958, 3.576], [3.926, 1.122, 0.873], [10.7, 3.549, 2.446], [1.443, 2.44, 0.709], [5.851, 11.113, 8.487], [5.408, 0.39, 2.95], [10.441, 10.885, 9.809]], "O": [[9.481, 3.456, 5.494], [1.182, 3.479, 4.281], [2.945, 2.235, 9.629], [10.724, 8.836, 8.058], [3.053, 6.169, 6.205], [0.592, 6.46, 8.912], [9.65, 7.539, 10.064], [1.843, 4.363, 2.196], [7.91, 4.497, 3.525], [10.619, 0.151, 7.07], [4.024, 6.086, 3.741], [10.177, 0.965, 4.901], [8.995, 6.981, 3.509], [6.521, 6.819, 4.077], [6.321, 9.277, 6.677], [1.685, 10.144, 4.262], [5.222, 4.671, 6.69], [9.001, 10.855, 0.875], [10.925, 7.739, 1.958], [9.088, 6.095, 1.083], [3.272, 4.697, 8.419], [8.427, 10.212, 8.037], [9.922, 2.134, 0.035], [5.183, 7.893, 2.047], [10.505, 1.071, 2.217], [5.735, 2.299, 7.682], [8.364, 5.856, 5.735], [0.914, 3.851, 9.09], [2.911, 3.468, 6.185], [0.991, 1.663, 6.116], [0.225, 10.257, 1.196], [9.813, 4.943, 9.986], [4.238, 8.888, 8.423], [5.18, 6.926, 9.215], [7.412, 6.152, 10.279], [8.417, 8.597, 1.451], [4.07, 10.702, 6.465], [8.538, 10.007, 5.338], [10.23, 4.946, 7.428], [3.046, 1.438, 4.473], [2.81, 9.036, 1.804], [3.076, 6.655, 0.873], [7.982, 0.978, 9.823], [1.618, 7.266, 4.216], [5.002, 5.466, 0.222], [1.931, 0.025, 10.552], [4.299, 8.578, 10.749], [5.928, 4.352, 9.216], [7.053, 0.709, 6.502], [9.925, 10.141, 3.104], [7.748, 3.962, 7.401], [0.912, 8.731, 10.267]], "Si": [[2.093, 2.489, 5.202], [5.89, 5.726, 10.042], [3.592, 4.775, 6.823], [7.565, 10.288, 6.584], [10.119, 10.32, 8.223], [3.101, 6.988, 4.787], [7.901, 6.009, 4.183], [2.501, 3.796, 9.511], [5.011, 9.925, 7.498], [8.954, 4.58, 6.53], [9.378, 7.395, 2.008], [2.617, 1.425, 11.021], [0.648, 10.248, 10.753], [7.135, 10.742, 9.515], [8.966, 6.163, 10.634], [10.974, 5.008, 8.85], [11.061, 7.856, 9.327], [3.88, 8.065, 1.082], [5.083, 7.351, 3.589], [10.991, 2.334, 1.283], [6.176, 3.855, 7.711], [9.141, 11.025, 4.223], [9.332, 0.731, 10.674]], "Zr": [[1.197, 8.716, 2.931], [9.126, 2.944, 3.682], [3.544, 10.57, 4.546]]}}, "structure_relaxed_by_dft": {"cubic_cell_side_angstrom": 11.063, "positions_angstrom": {"B": [[6.597, 0.59, 3.263], [4.633, 0.73, 1.86], [10.175, 10.783, 1.857], [2.038, 3.764, 0.994], [3.598, 5.544, 0.397], [4.496, 8.078, 9.424], [6.155, 1.053, 7.468], [10.951, 0.918, 5.973], [8.064, 9.487, 0.58], [0.854, 3.866, 3.024]], "N": [[4.085, 8.392, 4.548], [7.19, 9.537, 10.59], [2.762, 4.438, 11.03], [7.871, 0.873, 3.544], [3.953, 1.099, 0.852], [10.629, 3.553, 2.424], [1.478, 2.416, 0.722], [5.798, 11.023, 8.412], [5.32, 0.307, 2.99], [10.378, 10.775, 9.719]], "O": [[9.365, 3.358, 5.467], [1.116, 3.546, 4.318], [3.01, 2.238, 9.56], [10.662, 8.715, 7.976], [3.01, 6.17, 6.158], [0.632, 6.367, 8.862], [9.617, 7.465, 10.02], [1.867, 4.334, 2.222], [7.853, 4.459, 3.504], [10.545, 0.1, 6.991], [4.006, 6.068, 3.708], [10.116, 0.932, 4.847], [8.992, 6.912, 3.51], [6.501, 6.818, 4.043], [6.241, 9.181, 6.615], [1.614, 10.105, 4.273], [5.208, 4.687, 6.654], [8.942, 10.771, 0.867], [10.851, 7.674, 1.858], [8.977, 6.008, 1.084], [3.249, 4.725, 8.372], [8.36, 10.086, 7.984], [9.891, 2.107, 0.008], [5.153, 7.905, 2.027], [10.396, 1.085, 2.213], [5.685, 2.287, 7.58], [8.302, 5.797, 5.723], [0.933, 3.763, 9.04], [2.916, 3.466, 6.155], [0.981, 1.67, 6.097], [0.251, 10.229, 1.163], [9.747, 4.865, 9.907], [4.134, 8.827, 8.329], [5.098, 6.887, 9.155], [7.362, 6.118, 10.149], [8.325, 8.52, 1.483], [4.024, 10.684, 6.401], [8.497, 9.867, 5.296], [10.207, 4.864, 7.351], [2.973, 1.485, 4.378], [2.777, 9.071, 1.825], [3.032, 6.663, 0.908], [7.933, 0.97, 9.72], [1.574, 7.24, 4.147], [4.979, 5.488, 0.276], [1.962, 0.023, 10.431], [4.219, 8.572, 10.661], [5.836, 4.301, 9.192], [7.02, 0.679, 6.437], [9.903, 10.028, 3.067], [7.711, 3.937, 7.428], [0.961, 8.652, 10.183]], "Si": [[2.053, 2.524, 5.174], [5.83, 5.7, 9.985], [3.575, 4.792, 6.779], [7.506, 10.168, 6.525], [10.056, 10.198, 8.147], [3.056, 6.975, 4.732], [7.856, 5.968, 4.168], [2.522, 3.784, 9.455], [4.934, 9.857, 7.423], [8.896, 4.51, 6.498], [9.309, 7.314, 1.988], [2.645, 1.411, 10.931], [0.68, 10.173, 10.645], [7.08, 10.648, 9.432], [8.902, 6.089, 10.55], [10.922, 4.924, 8.785], [11.023, 7.765, 9.263], [3.831, 8.084, 1.089], [5.056, 7.344, 3.566], [10.934, 2.334, 1.272], [6.127, 3.834, 7.683], [9.091, 10.895, 4.185], [9.278, 0.712, 10.574]], "Zr": [[1.12, 8.717, 2.902], [9.051, 2.886, 3.635], [3.487, 10.536, 4.486]]}}, "notes_on_the_results": {"known_limit": "Over the 6 cells of amorphous Si₆₆B₂₅Zr₉ oxynitride with 17% N, 5 of the 55 B atoms have only two neighbours. The learned potential's fast quench often leaves such atoms, so boron's coordination here, and the properties that depend on it, needn't be a real glass's."}, "run_times": ["melt and quench on the learned potential PET-MAD-S 1.6 (with VASP's single points, to correct its pressure), 6 runs (98 to 101 atoms): 3,275 to 4,427 s each on 4 vCPUs (Intel Xeon).", "r²SCAN+rVV10 relaxation in VASP, 6 runs (98 to 101 atoms): 229 to 581 s each on 16 vCPUs (AMD EPYC, Intel Xeon).", "r²SCAN response to a field in VASP, 4 runs (98 to 101 atoms): 1,286 to 1,921 s each on 16 vCPUs (AMD EPYC).", "r²SCAN+rVV10 force constants in VASP, 4 runs (98 to 101 atoms): 516 to 944 s each on 16 vCPUs (AMD EPYC).", "r²SCAN+rVV10 elastic constants in VASP, 6 runs (98 to 101 atoms): 660 to 1,327 s each on 16 vCPUs (AMD EPYC, Intel Xeon).", "HSE06 levels in VASP, 4 runs (98 to 101 atoms): 105 to 268 s each on 16 vCPUs (AMD EPYC, Intel Xeon).", "r²SCAN optical spectrum in VASP, 4 runs (98 to 101 atoms): 507 to 776 s each on 16 vCPUs (AMD EPYC, Intel Xeon).", "r²SCAN response to a field in VASP (again, by damped steps, as the Born charges had missed their sum rule), 2 runs (98 to 101 atoms): 1,745 to 2,702 s each on 16 vCPUs (AMD EPYC)."]}